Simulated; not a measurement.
{"formula": "BaSrMgBi2", "space_group": "Cmc2_1", "property": "Seebeck coefficient against doping and temperature", "of": {"carriers": "electrons"}, "method": {"name": "Boltzmann equation at a constant relaxation time, on r²SCAN's bands with spin–orbit coupling and without rVV10", "program": "The DFT code and BoltzTraP2 26.3.1", "known_error": "In our tests on 18 doped crystals with gaps under 1 eV in r²SCAN, it missed 76 measured coefficients by 24 μV/K in the median, and nine in ten by under 100. Our checks add no k-points between the lines that a note describes, so a value can occasionally be off by several times what they show, above all where many bands cross near an edge, as in a supercell."}, "notes": ["The undoped values hang on the gap, and the coefficient above all on the assumption that electrons and holes have the same relaxation time. At 300 K they hold only for a perfect crystal, since a real one's defects can outnumber so few carriers.", "Each mass is that of one parabolic band with as many electrons and the same conductivity or Seebeck coefficient. Those are of the electrons alone, and count the undoped crystal's own among them.", "The values without an axis are for grains of all orientations side by side.", "While one sign of carrier conducts, the coefficient depends on how the relaxation time changes with energy, and not on its length. The second set of values has scattering in proportion to the density of states, which in doped crystals missed measurements by more, nearly always falling short, and sometimes had the wrong sign.", "Doping only moves the Fermi level in the static crystal's bands, which is crude at 10²¹ per cm³. Phonon drag and polarons are left out, and whether the crystal can be so doped or so heated isn't calculated.", "The remaining notes are on the crystal's structure and ground state.", "The ground state's two gaps alone don't show whether spin–orbit coupling has inverted the bands.", "Without spin–orbit coupling, the gap in r²SCAN+rVV10 of a compound of Pb, Bi or Po can be far wider than the real one, as it is in PbTe and Bi₂Te₃.", "With spin–orbit coupling a gap in r²SCAN+rVV10 is usually too narrow, unless the bands are inverted, so it needn't be nearer the real one than the gap without."], "caution": "Some of these results are doubtful; see the notes after them.", "values": {"net_doping_per_cm3": [1e+18, 1e+19, 1e+20, 1e+21], "seebeck_coefficient_microvolt_per_K": {"300 K": [-373, -186, -57, null], "600 K": [-163, -262, -110, null], "900 K": [-56, -197, -155, null]}, "seebeck_coefficient_with_scattering_by_density_of_states_microvolt_per_K": {"300 K": [-326, -143, -27, null], "600 K": [null, -205, -58, null], "900 K": [-41, -141, -86, null]}, "seebeck_coefficient_by_axis_microvolt_per_K": {"a": {"300 K": [-374, -186, -57, null], "600 K": [-295, -268, -110, null], "900 K": [-181, -254, -155, null]}, "b": {"300 K": [-373, -187, -54, null], "600 K": [null, -251, -98, null], "900 K": [69, -112, -138, null]}, "c": {"300 K": [-369, -185, -59, null], "600 K": [72, -244, -116, null], "900 K": [115, -73, -168, null]}}, "conductivity_over_relaxation_time_1e18_per_ohm_m_s": {"300 K": [0.093, 0.92, 8.0, null], "600 K": [0.21, 0.87, 7.6, null], "900 K": [0.84, 1.1, 6.9, null]}, "conductivity_over_relaxation_time_by_axis_1e18_per_ohm_m_s": {"a": {"300 K": [0.2, 2.0, 17, null], "600 K": [0.37, 1.8, 16, null], "900 K": [1.4, 2.2, 15, null]}, "b": {"300 K": [0.037, 0.36, 3.1, null], "600 K": [0.1, 0.34, 2.9, null], "900 K": [0.43, 0.49, 2.5, null]}, "c": {"300 K": [0.044, 0.43, 3.7, null], "600 K": [0.16, 0.41, 3.6, null], "900 K": [0.7, 0.69, 3.4, null]}}, "undoped_seebeck_coefficient_microvolt_per_K": {"300 K": null, "600 K": -23, "900 K": -32}, "undoped_seebeck_coefficient_with_scattering_by_density_of_states_microvolt_per_K": {"300 K": null, "600 K": null, "900 K": -24}, "undoped_seebeck_coefficient_by_axis_microvolt_per_K": {"a": {"300 K": -349, "600 K": -209, "900 K": -163}, "b": {"300 K": null, "600 K": null, "900 K": 93}, "c": {"300 K": 386, "600 K": 198, "900 K": 135}}, "undoped_conductivity_over_relaxation_time_1e18_per_ohm_m_s": {"300 K": 0.0051, "600 K": 0.19, "900 K": 0.83}, "undoped_conductivity_over_relaxation_time_by_axis_1e18_per_ohm_m_s": {"a": {"300 K": 0.0066, "600 K": 0.29, "900 K": 1.3}, "b": {"300 K": null, "600 K": 0.1, "900 K": 0.44}, "c": {"300 K": 0.0059, "600 K": 0.18, "900 K": 0.72}}, "undoped_carriers_of_each_sign_per_cm3": {"300 K": 2.5e+16, "600 K": 1.1e+18, "900 K": 5.9e+18}, "fermi_level_above_the_conduction_band_bottom_eV": {"300 K": [-0.05, 0.02, 0.18, null], "600 K": [-0.12, -0.02, 0.16, null], "900 K": [-0.14, -0.08, 0.13, null]}, "conductivity_mass_in_electron_masses": {"300 K": [0.3, 0.31, 0.35, null], "600 K": [0.33, 0.33, 0.37, null], "900 K": [0.37, 0.37, 0.41, null]}, "seebeck_mass_in_electron_masses": {"300 K": [0.39, 0.4, 0.42, null], "600 K": [0.41, 0.41, 0.43, null], "900 K": [0.43, 0.44, 0.47, null]}, "highest_power_factor_over_relaxation_time_1e10_W_per_m_K2_s": {"300 K": 3.4, "600 K": 10, "900 K": 19}, "doping_at_that_power_factor_per_cm3": {"300 K": 2e+19, "600 K": 8e+20, "900 K": 9e+20}, "seebeck_coefficient_at_that_power_factor_microvolt_per_K": {"300 K": -133, "600 K": -53, "900 K": -73}, "with_a_coefficient_of_at_least_100_microvolt_per_K": {"highest_power_factor_over_relaxation_time_1e10_W_per_m_K2_s": {"600 K": 9.3, "900 K": 18}, "doping_at_that_power_factor_per_cm3": {"600 K": 7e+19, "900 K": 3e+20}, "seebeck_coefficient_at_that_power_factor_microvolt_per_K": {"600 K": -134, "900 K": -101}}, "gap_of_these_bands_eV": 0.27}, "structure": {"cell": {"a": 4.951, "b": 18.918, "c": 7.881}, "sites": [["Ba", "4a", 0, 0.201, 0], ["Sr", "4a", 0, 0.0228, 0.3029], ["Mg", "4a", 0, 0.4067, 0.1404], ["Bi", "4a", 0, 0.1667, 0.5471], ["Bi", "4a", 0, 0.4382, 0.5183]], "relaxed_in": "r²SCAN+rVV10", "starting_structure": "a guess, made by putting other elements into another crystal's structure, and relaxing or resizing it with learned potentials"}, "ground_state": {"method": "r²SCAN+rVV10", "program": "dft", "energy_above_hull_meV_per_atom": 0, "magnetic_order": "none"}, "notes_on_the_results": {"notes": ["The undoped crystal's own electrons and holes change the coefficient by 10 μV/K or more up to 10¹⁹ per cm³ at 600 K and up to 10¹⁹ at 900 K, and the second set's often at heavier doping and lower temperature too. Those values hang on the gap, and on giving electrons and holes the same relaxation time. r²SCAN usually makes a gap too narrow. HSE06 gives these bands a gap of 0.32 eV.", "The bands have a gap of 0.27 eV, against a gap of 0.73 eV without spin–orbit coupling.", "Within 0.3 eV of their bottom, the conduction bands have minima at the zone-boundary point k = (0, 1, 0) (one valley) and at Γ (one valley, 0.26 eV higher). Here k is in the reciprocal axes of the conventional cell. Valleys with a barrier of under 15 meV between them count as one. Where two bands cross, the interpolation can make the crossing look like a valley.", "The sums count the calculated bands' states within 1.2 eV of the band edges, with BoltzTraP2's limit on the Fermi function's argument (fd._FD_XMAX) set to 60. For the second set, our script finds the mean squared velocity at each energy in bins of 0.005 meV, on up to eight randomly shifted k-meshes.", "BoltzTraP2 interpolated the bands from 418 k-points that symmetry leaves distinct, and misses further points near the edges by about 1 meV. The crystal's lattice planes lie up to 9.5 Å apart, so each k-point near a band edge was put on a line of 12 across the zone, at right angles to those planes. As a check, the sums were repeated with lines of half as many, and with a Fourier series that is smoother from one line to the next, and on a coarser mesh of the interpolated bands, each time with other random shifts. That changes the given tables of Seebeck coefficients and conductivities by 5% or less, with a coefficient's size taken as at least 86 μV/K and at most 500. Any that it changes by over 5%, or doesn't give, is null, as is an axis's coefficient wherever its conductivity is. So is any mass or power factor that rests on one, or itself changes by over 10%, or whose best doping isn't settled.", "A Seebeck coefficient is also null where the Fermi level would lie over 0.5 eV beyond the gap, which wasn't calculated.", "The highest power factor is sought among the dopings of 10¹⁷ to 10²¹ per cm³ that give the coefficient the carriers' own sign, and leave the Fermi level within 0.5 eV of the gap. At 600 K it is still rising at one of those limits. At 600 and 900 K its coefficient is under 100 μV/K in size, so the carriers' own conduction of heat would leave a poor thermoelectric."]}, "run_times": {"this_property": ["r²SCAN single point, 2 runs (10 atoms): 12 s (36 k-points) and 25 s (135 k-points) on 4 vCPUs (AMD EPYC).", "r²SCAN single point with band energies (10 atoms, 60 k-points, bands at 103 k-points): 20 s on 16 vCPUs (AMD EPYC).", "r²SCAN single point with band energies (10 atoms, 60 k-points, bands at 24 k-points): 30 s on 4 vCPUs (AMD EPYC).", "r²SCAN+SOC single point with band energies, 4 runs (10 atoms, 48 k-points): from 31 s (bands at 21 k-points) to 60 s (bands at 92 k-points) on 16 vCPUs (AMD EPYC), summing to 3.1 min.", "r²SCAN+SOC single point with band energies (10 atoms, 48 k-points, bands at 236 k-points): 6.4 min on 16 vCPUs (Intel Xeon).", "BoltzTraP2, band interpolation and Boltzmann transport, 4 runs (10 atoms, 16 bands): from 16 s to 42 s (both of those: 418 irreducible k-points) on 4 vCPUs (Intel Xeon), summing to 2.0 min.", "BoltzTraP2, band interpolation and search for valleys (10 atoms, 16 bands, 188 irreducible k-points): 8 s on 4 vCPUs (Intel Xeon).", "Together these used 2.8 vCPU-hours."]}}